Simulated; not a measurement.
{"formula": "Sr3ZnSb2O9", "space_group": "P-3m1", "property": "effective masses", "method": {"name": "r²SCAN without spin–orbit coupling or phonons, as the bare bands' conductivity masses, averaged over each edge's carriers at 300 K", "program": "The DFT code and BoltzTraP2 26.3.1", "known_error": "In our tests against HSE06 with spin–orbit coupling, r²SCAN's mean masses were 8% off for the electrons of 12 semiconductors and 13% off for the holes of nine, which were mostly too light."}, "notes": ["A carrier's mass is the harmonic mean over directions.", "The distance to the next band is the least at one k-point, among the states within 0.1 eV of the edge.", "The remaining notes are on the crystal's structure and ground state.", "The gap of an oxide of Zn, Cd, In or tetravalent Sn in r²SCAN is often half the real one."], "values": {"electron_mass_mₑ": 0.25, "electron_masses_by_direction_mₑ": {"in the ab plane": 0.24, "along c": 0.26}, "electron_density_of_states_mass_mₑ": 0.24, "effective_density_of_conduction_states_at_300_K_per_cm3": 3e+18, "conduction_bottom_at": "Γ", "distance_to_the_next_conduction_band_eV": 4.36, "hole_mass_mₑ": 1.8, "hole_masses_by_direction_mₑ": {"in the ab plane": 1.4, "along c": 4.8}, "hole_density_of_states_mass_mₑ": 6.4, "effective_density_of_valence_states_at_300_K_per_cm3": 4.1e+20, "valence_top_at": "A", "distance_to_the_next_valence_band_eV": 0.0}, "structure": {"cell": {"a": 5.648, "c": 6.961}, "sites": [["Sr", "1a", 0, 0, 0], ["Sr", "2d", "1/3", "2/3", 0.3504], ["Zn", "1b", 0, 0, 0.5], ["Sb", "2d", "1/3", "2/3", 0.8281], ["O", "3e", 0.5, 0, 0], ["O", "6i", 0.1691, 0.8309, 0.6753]], "relaxed_in": "r²SCAN", "starting_structure": "a calculated one, made by putting other elements into a structure from the Materials Project or the Crystallography Open Database and relaxing it with the learned potential PET-OMat"}, "ground_state": {"method": "r²SCAN", "program": "dft", "energy_above_hull_meV_per_atom": 21, "magnetic_order": "none"}, "notes_on_the_results": {"notes": ["Two bands meet at the valence top."]}, "run_times": {"this_property": ["r²SCAN single point with band energies (15 atoms, 4×4×4 k-mesh, bands at 38 k-points): 14 s on 4 vCPUs (AMD EPYC).", "r²SCAN single point with band energies, 5 runs (15 atoms, 4×4×4 k-mesh): from 12 s (bands at 253 k-points) to 19 s (bands at 320 k-points) on 16 vCPUs (AMD EPYC), summing to 70 s.", "BoltzTraP2, band interpolation and Boltzmann transport (15 atoms, 7 bands, 622 irreducible k-points): 20 s on 4 vCPUs (AMD EPYC).", "Together these used 21 vCPU-minutes."]}}